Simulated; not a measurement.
{"formula": "Ba2PdThO6", "space_group": "Fm-3m", "property": "band gap", "method": {"name": "HSE06, without phonons or spin–orbit coupling, but for the values that name the coupling", "program": "dft", "known_error": "We have no test on such crystals, and in our tests on nine compounds of Pd, Pt or Ir without moments, none an oxide, fluoride or chloride, HSE06 missed the measured gap by 0.3 eV on average, either way."}, "notes": ["If this gap lies between the filled and the empty d levels of Pd, excitations within that shell can absorb light far below it.", "The change that spin–orbit coupling makes to the gap is from HSE06 made self-consistent with it."], "structure": {"cell": {"a": 8.512}, "sites": [["Ba", "8c", 0.25, 0.25, 0.25], ["Pd", "4a", 0, 0, 0], ["Th", "4b", 0.5, 0.5, 0.5], ["O", "24e", 0.2356, 0, 0]], "relaxed_in": "r²SCAN", "starting_structure": "a calculated one from the Alexandria database"}, "values": {"band_gap_eV": 3.55, "gap_type": "direct", "valence_top_at": "X", "conduction_bottom_at": "X", "least_direct_gap_eV": 3.55, "band_gap_with_spin_orbit_eV": 3.47, "least_direct_gap_with_spin_orbit_eV": 3.47}, "ground_state": {"method": "r²SCAN", "program": "dft", "energy_above_hull_meV_per_atom": 14, "band_gap_eV": 2.17, "band_gap_with_spin_orbit_eV": 2.13, "magnetic_order": "none"}, "notes_on_the_results": {"notes": ["The conduction bands are as low at Γ, to within 0.01 eV."]}, "run_times": {"this_property": ["HSE06 single point (10 atoms, 4×4×4 k-mesh): 8 s on 16 vCPUs (Intel Xeon).", "HSE06 single point with band energies (10 atoms, 3×3×3 k-mesh, bands at 1 k-point): 15 s on 16 vCPUs (Intel Xeon).", "HSE06+SOC single point with band energies (10 atoms, 3×3×3 k-mesh, bands at 1 k-point): 37 s on 16 vCPUs (Intel Xeon).", "Together these used 16 vCPU-minutes."]}}